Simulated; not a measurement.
{"fragment": "SiH3", "formula": "SiH3", "covered_by": "F*, 16 in the cell, or 14.6 a nm²", "face": "Ir(211)", "about": "Part of a network of reactions for the thermal atomic layer deposition of Ir on itself. The slab was cut from the crystal at rev-vdW-DF2's lattice (a = 3.859 Å), and is 8.5 Å thick, with its lowest 50% of atoms held. It has (111) terraces three atoms wide, between (100) steps. In rev-vdW-DF2's tests of this slab with Cl, CO and an adatom, a finer k-mesh than the energies' moved an energy of adsorption by up to 0.008 eV (0.4%), a wider cell (where the site was the same) by 0.009 eV (0.5%), and more held layers by 0.02 eV (1.2%), where the percentages are of those energies' mean size.", "method": "Plane-wave PAW DFT in our DFT code. rev-vdW-DF2 made the structures and vibrations, from starts that learned potentials proposed, and r²SCAN+rVV10, optB88-vdW and RPBE are single points on those structures. optB88-vdW is close kin to rev-vdW-DF2, so their agreement shows little. RPBE has no dispersion, so it binds large fragments too weakly, to the slab and to each other. A star marks what is adsorbed. Energies are electronic, with no zero-point energy unless they say so. PET-MAD ran with D3 dispersion. The slab is Ir72, with its lowest 36 atoms held, in a cell of 1.09 nm² by 25 Å, with a dipole correction. Its k-mesh is 2×2 shifted for structures and 3×3 shifted for energies, which are extrapolated from a Gaussian smearing of 0.2 eV. Each energy had a search for lower electronic states. rev-vdW-DF2's also tested for a magnet, and the other methods have spin only where it found one. In a bond or a structure the slab's atoms are marked (s) and the layer's (l), and z is from the slab's highest atom under the layer alone. Atoms count as bonded within 1.22 times the sum of their covalent radii plus 0.1 Å, and hollows of different stacking aren't told apart. Wavenumbers are with the slab held still, so by the reduced mass the stretch of a bond to one of its atoms is too low, by up to about half where that atom is much the lighter. The layer is held still too, so the stretch of a heavy atom's bond to one of its light atoms can be several times too low. The layer's copies are spectators, and whatever the equation names is added to them. Every structure has that same count, which stay whole on the slab but are arranged anew, and its energy is taken against the layer alone, as its own search arranged it, which needn't be the lowest way. What is added can squeeze the spectators into the rest of a small cell, which can cost more than on a wide face at this coverage. Only a metal atom that is added, bare or in a complex, may bond to spectators, and not if one of its ligands is their like. Any other bond to one counts as another species, and so as another step. Whether such a layer would form, or last at a process's temperature, isn't tested here.", "the_layer_alone_in_rev-vdW-DF2": {"copies_by_their_bonds": {"F to 2 Ir": 10, "F to 1 Ir": 6}}, "known_errors": ["Against 9 binding energies of H, O and small molecules on Ru, Rh and Ir, derived from measurements, the mean absolute error was 0.33 eV (29% of the mean size) in rev-vdW-DF2, 0.49 (43%) in r²SCAN+rVV10, 0.33 (29%) in optB88-vdW and 0.29 (25%) in RPBE. In rev-vdW-DF2, all of them were too strong. RPBE's error is mostly that of NH₃ and two alkanes, which it binds too weakly or not at all. In rev-vdW-DF2, 7 differences between them of over 0.2 eV (0.61 on average) were 25% off, and 100% had the right sign. So rev-vdW-DF2 missed our pass mark (0.2 eV and 25%, with differences under 50% off and 85% right in sign). Trends between faces are barely tested. No measured case had a halogen, a precursor or a large ligand, or was on Mo or a compound.", "That check is of clean faces. Among spectators only two values were checked, water's binding among O on Ru and CO's barrier to burning among O on Rh (with 0.44 of a layer, against the measured 0.5), and the mean absolute error was 0.18 eV (20% of the mean size) in rev-vdW-DF2, 0.33 (37%) in r²SCAN+rVV10, 0.18 (21%) in optB88-vdW and 0.27 (30%) in RPBE. These are too few for a pass.", "A lower arrangement may exist. A fragment that is no step's reactant has seldom had such a start.", "Of 161 random states and tops on covered faces, a search twice as long from another seed found one lower by over 0.1 eV for 29 (18%), by 1.12 eV at most, and only a higher one for 25. It found one for 1 of the 2 that had none.", "In 14 random cases with no spin in the narrower cells, VASP's r²SCAN+rVV10 gave the saddles' heights over their two ends within 0.008 eV of this program's on average (1.0% of their mean size), and 0.04 eV at worst."], "search": "The learned potential PET-MAD relaxed 56 starts, and then 32 changes to the lowest. Some were set aside, as it bonded to a spectator (22 starts); a spectator rose out of contact with the slab (12 starts); it broke up (2 starts). Another learned potential relaxed the lowest again. DFT relaxed 3 of the proposed structures.", "reaction": "SiH4(g) → SiH3* + 0.5 H2(g)", "its_energy_eV": {"covered": {"rev-vdW-DF2": -1.26, "r²SCAN+rVV10": -1.61, "optB88-vdW": -1.16, "RPBE": -0.21, "range": "1.40 eV, 132% of their mean size (0.45 eV without RPBE)", "signs": "agree"}}, "in_rev-vdW-DF2": {"bonded": "Si to 2 Ir; H to 1 Ir", "bonds_to_the_slab_Å": {"Si1–Ir(s)": [2.42, 2.44], "H2–Ir(s)": [1.66]}, "own_bonds_Å": {"Si1–H2": 1.83, "Si1–H3": 1.48, "Si1–H4": 1.49}, "bader_charge_e": 0.94, "bader_charges_e": {"Si1": 2.26, "H2": -0.18, "H3": -0.56, "H4": -0.58}, "work_function_eV": {"the_layer_alone": 7.88, "with_it": 7.13}, "wavenumbers_cm-1": "132 196 327 389 501 557 635 818 909 1865 2175 2245", "to_the_nearest_spectators_Å": ["H2–F(l) 2.40", "H2–F(l) 2.46", "Si1–F(l) 2.69"], "structure_Å": "Si1 0.00 0.00 2.05; H2 -1.53 0.88 1.57; H3 -0.61 -1.01 2.94; H4 0.83 1.03 2.72; Ir(s) -0.90 0.99 0.04; Ir(s) 1.20 -0.72 0.05; F(l) -3.62 -0.17 1.03; F(l) -3.29 2.59 1.83; F(l) -1.54 -1.96 1.02"}, "notes": ["On the clean face it relaxed to SiH* + 2 H*."], "run_times": ["a search for a fragment's layers with the learned potential PET-MAD (98 atoms): 3,313 s on 16 vCPUs (AMD EPYC).", "anneals by molecular dynamics, and relaxations with a learned potential, and not DFT (88 atoms): 56 s on one shared H100.", "relaxations with a learned potential, and not DFT, 2 runs (88 to 92 atoms): 1 s each on one shared H100.", "rev-vdW-DF2 relaxation of a slab in our DFT code, 8 runs (88 to 92 atoms): 65 to 316 s each on 16 vCPUs (AMD EPYC, Intel Xeon).", "rev-vdW-DF2 single point on a slab in our DFT code, with a search for lower electronic states, 3 runs (88 to 92 atoms): 56 to 441 s each on 16 vCPUs (AMD EPYC).", "a search for a fragment's poses with the learned potential PET-MAD (76 atoms): 148 s on 16 vCPUs (AMD EPYC).", "a search for a fragment's poses among spectators with the learned potential PET-MAD (92 atoms): 417 s on 16 vCPUs (AMD EPYC).", "r²SCAN+rVV10 single point on a slab in our DFT code, with a search for lower electronic states, 2 runs (88 to 92 atoms): 198 to 220 s each on 16 vCPUs (AMD EPYC).", "optB88-vdW single point on a slab in our DFT code, with a search for lower electronic states, 2 runs (88 to 92 atoms): 119 to 205 s each on 16 vCPUs (Intel Xeon).", "RPBE single point on a slab in our DFT code, with a search for lower electronic states, 2 runs (88 to 92 atoms): 63 to 65 s each on 16 vCPUs (AMD EPYC).", "rev-vdW-DF2 force constants of an adsorbate by finite differences in our DFT code (92 atoms): 940 s on 16 vCPUs (Intel Xeon)."]}